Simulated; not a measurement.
{"formula": "LaAlO3", "space_group": "R-3c", "property": "the elastic constants, and the bulk, shear and Young's moduli", "method": {"name": "small strains, starting from the crystal as relaxed in optB86b-vdW", "program": "VASP 6.6.1", "run_in": "optB86b-vdW", "as_run": ["VASP strained the relaxed crystal, in optB86b-vdW."], "in_general": "The cell is strained slightly along each independent direction, its atoms are relaxed, and the elastic constants are read from the stresses, in the ground state's own method and magnetic order. The moduli are Hill's means for a dense polycrystal at 0 K. They say how a perfect crystal gives at first, and nothing of when it yields or breaks. Our DFT code, VASP or ABINIT gives the forces and stresses, and our own scripts fit the constants to them. Outside our DFT code they also relax the atoms, and they correct VASP's stress for its cutoff."}, "notes": ["VASP strained the relaxed crystal, in optB86b-vdW."], "caution": "Some of these results are doubtful; see the notes after them.", "values": {"bulk_modulus_in_GPa": 192, "shear_modulus_in_GPa": 95, "Young's_modulus_in_GPa": 245}, "structure": {"cell": {"a": 5.378, "c": 13.117}, "sites": [["La", "6a", 0, 0, 0.25], ["Al", "6b", 0, 0, 0], ["O", "18e", 0.4659, 0, 0.25]], "relaxed_in": "optB86b-vdW", "starting_structure": "a measured one from the Crystallography Open Database"}, "notes_on_the_results": {"notes": ["Elastic constants in GPa (atoms relaxed under strains of about 1%, x along a and y in the plane of a and b): C₁₁ = 328, C₁₂ = 144, C₁₃ = 99.8, C₃₃ = 385, C₄₄ = 114, C₁₄ = 54.5.", "A polycrystal, by Hill's mean: bulk modulus 192 GPa, shear modulus 95.3 GPa, Young's modulus 245 GPa, Poisson's ratio 0.29. The crystal is so anisotropic that the mean is only a rough guide, since Reuss's and Voigt's bounds put the shear modulus between 80.3 and 110 GPa."]}, "run_times": {"this_calculation": ["The learned potential PET-OMat, finite-difference Hessian to precondition DFT's relaxation, 5 runs (10 atoms): 11 to 18 s each on 4 vCPUs (AMD EPYC), summing to 78 s.", "VASP, optB86b-vdW relaxation in a fixed cell for the elastic constants, 5 runs (10 atoms, 6×6×6 k-mesh): from 1.9 min (2 steps) to 16 min (12 steps) on 16 vCPUs, summing to 52 min.", "Together these used 14 vCPU-hours."]}}